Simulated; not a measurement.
{"formula": "AgCu2SbS4", "space_group": "I-42m", "property": "point defect", "of": {"defect": "S vacancy"}, "method": {"name": "HSE06 supercell at one k-point, with the atoms held where r²SCAN left them after a search in PBEsol, and corrected for its size", "program": "VASP 6.6.1, with our DFT code for the band gap and the permittivities, and pydefect 0.10.1 for the correction", "known_error": "Seven anion vacancies' levels were 0.5 eV from measured ones on average; those tests had no host whose gap r²SCAN closes."}, "notes": ["VASP then ran HSE06 on one of the defect's structures and on the perfect cell, with the atoms held. Those are the states that were stable in r²SCAN or might become so, and the hybrid hasn't tested any other charge. The valence-band top is the perfect cell's highest level, moved by r²SCAN's step from its k-point to the true top, and the gap of 0.7 eV is HSE06's by our DFT code.", "The values leave out spin–orbit coupling.", "The remaining notes are on the crystal's structure and ground state.", "r²SCAN puts Cu's and Ag's filled d levels too high, so such a compound's gap is typically 0.6 to 1.1 eV too narrow, and can close."], "caution": "Some of these results are doubtful; see the notes after them.", "structure": {"cell": {"a": 5.579, "c": 10.71}, "sites": [["Ag", "2a", 0, 0, 0], ["Cu", "4d", 0, 0.5, 0.25], ["Sb", "2b", 0, 0, 0.5], ["S", "8i", 0.2402, 0.2402, 0.3603]], "relaxed_in": "r²SCAN", "starting_structure": "a calculated one from the Alexandria database"}, "values": {"host_band_gap_eV": 0.71, "stable_charges": [0], "further_charges_may_be_stable": true, "transition_levels": []}, "ground_state": {"method": "r²SCAN", "program": "our DFT code", "energy_above_hull_meV_per_atom": 18, "magnetic_order": "none"}, "notes_on_the_results": {"notes": ["Charges from +2 to 0 were calculated, in a supercell of 48 atoms whose images lie 10.3 Å apart. There, at one mean-value k-point, away from Γ, VASP relaxed six defect structures with PBEsol, and then, with r²SCAN, the best at each charge that the defect held. A relaxation stops, often at its first step in the second functional, once it is predicted to gain under 4 meV more in the first or 8 meV in the second, and that gain is counted. One that runs out of steps may have up to 50 meV left. The size correction (after Kumagai and Oba) uses a static permittivity of 14.9 to 19.5 by axis, from our DFT code's perturbation theory with r²SCAN. That functional gives this crystal next to no gap, so the permittivity is a rough one, from a coarse k-mesh that avoids the points of high symmetry.", "The defect is neutral at every Fermi level, with no level found in the gap. No positive state was found to be stable in the gap. No negative state was found to be stable in the gap.", "Counting from the valence-band top, the study from r²SCAN's energies, in the same gap, has no level in the gap.", "At a charge of 0, its 2 nearest Cu (at first 2.30 Å away) move about 0.65 Å outwards, its nearest Sb (at first 2.41 Å away) moves about 0.35 Å inwards, and its nearest Ag (at first 2.54 Å away) moves about 0.55 Å outwards.", "No run was made at a negative charge, since the search stops where PBEsol shows no level of the defect's own for more electrons, so such a state isn't ruled out.", "In r²SCAN the crystal's bands meet or nearly do, so its step to the valence-band top is rough."]}, "run_times": {"this_property": ["Our DFT code, r²SCAN single point (8 atoms, 75 k-points): 9 s on 4 vCPUs (AMD EPYC).", "Our DFT code, HSE06 single point with band energies, 2 runs (8 atoms, 5×5×5 k-mesh): 37 s (bands at 2 k-points) and 1.8 min (bands at 3 k-points) on 16 vCPUs (AMD EPYC).", "Our DFT code, HSE06 single point (8 atoms, 5×5×5 k-mesh): 39 s on 16 vCPUs (AMD EPYC).", "Our DFT code, r²SCAN single point with band energies (8 atoms, 147 k-points, bands at 4 k-points): 6 s on 4 vCPUs (AMD EPYC 9R45).", "Our DFT code, r²SCAN DFPT permittivity and Born charges with their ground state (8 atoms, 75 k-points): 9.4 min on 4 vCPUs (Intel Xeon 6975P-C).", "Our DFT code, r²SCAN DFPT Γ-point phonons with their ground state (8 atoms, 75 k-points): 47 min on 4 vCPUs (Intel Xeon Platinum 8259CL).", "pydefect, finite-size charge corrections, 3 runs: 2 to 3 s each on 4 vCPUs (AMD EPYC), summing to 8 s.", "Its runs, timed or not, include those on the perfect crystal, and the semilocal search for the defect's structures."]}}